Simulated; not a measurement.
{"formula": "SrPdIn", "space_group": "Pbcm", "property": "plasma frequency and Fermi velocity", "method": {"name": "r²SCAN", "program": "The DFT code and BoltzTraP2 26.3.1", "known_error": "In our tests on 28 metals, its plasma frequencies missed the measured ones by 13% in the median and were mostly too high, most of all in the magnets Fe and FeSn, at 1.7 and 2.6 times the measured."}, "notes": ["BoltzTraP2 interpolated the bands from 816 irreducible k-points. The sums over the Fermi surface are at 300 K, without spin–orbit coupling. The plasma frequency is Drude's, unscreened. All electrons are taken to have one mean free path λ, which isn't calculated. Correlations that make electrons heavier are left out."], "caution": "The crystal's structure or ground state is in some doubt; see the notes after the results.", "values": {"plasma_frequency_eV": 3.45, "rms_fermi_velocity_1e5_m_per_s": 5.23, "resistivity_times_mean_free_path_1e-16_ohm_m2": 24.4, "lowest_plasma_frequency_eV": 1.59, "highest_plasma_frequency_eV": 4.44, "resistivity_times_mean_free_path_along_best_axis_1e-16_ohm_m2": 16.2, "resistivity_times_mean_free_path_along_worst_axis_1e-16_ohm_m2": 72.4}, "structure": {"cell": {"a": 5.979, "b": 8.247, "c": 6.242}, "sites": [["Sr", "4d", 0.145, 0.0954, 0.25], ["Pd", "4d", 0.3636, 0.4696, 0.25], ["In", "4c", 0.6148, 0.25, 0]], "relaxed_in": "r²SCAN", "starting_structure": "a calculated one from the Alexandria database"}, "ground_state": {"method": "r²SCAN", "program": "dft", "energy_above_hull_meV_per_atom": 41, "magnetic_order": "none"}, "notes_on_the_results": {"notes": ["The plasma frequency is 4.44 eV along b, 3.66 along c and 1.59 along a, with a root mean square of 3.45. On their own k-mesh, these sums have 0.43 states per eV and atom at the Fermi level.", "The resistivity times λ is 16.2 × 10⁻¹⁶ Ω m² along b, 21.1 along c and 72.4 along a, with a harmonic mean of 24.4.", "The remaining notes are on the crystal's structure and ground state.", "The crystal lies 41 meV per atom above another structure of this formula, one from the Materials Project in space group Pnma."]}, "run_times": {"this_property": ["r²SCAN single point with band energies, 7 runs (12 atoms, 150 k-points): from 14 s (bands at 128 k-points) to 45 s (bands at 816 k-points) on 16 vCPUs (Intel Xeon), summing to 3.1 min.", "BoltzTraP2, band interpolation and Boltzmann transport, 4 runs (12 atoms): from 3 s (6 bands, 54 irreducible k-points) to 5 s (7 bands, 816 irreducible k-points) on 4 vCPUs (AMD EPYC), summing to 15 s.", "Together these used 50 vCPU-minutes."]}}